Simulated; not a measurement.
{"formula": "LaPdZn11", "space_group": "C2/m", "property": "electric field gradients and quadrupole couplings", "method": {"name": "r²SCAN", "program": "our DFT code", "known_error": "In our tests on 74 crystals, 83 quadrupole couplings of various elements lay typically 10% from the measured ones, and within 25% four times in five, though small ones can be far off."}, "notes": ["The gradients are for atoms at rest. Vzz is the tensor's principal value of largest size. A coupling is the size of eQVzz/h, for the isotope's tabulated quadrupole moment Q (Stone, IAEA, INDC(NDS)-0833, 2021). A site's number counts its element's sites in the structure's order.", "The gradient at Pd is what is left of large parts that cancel. In our repeats of gradients over 0.3 × 10²¹ V/m² that passed our other checks, our DFT code's and VASP's sizes differed by over a quarter at 3 of 36 sites of Pd and 12 of 55 of Pt.", "At Pd, Zn1, Zn2, Zn3 and Zn4, a coarser mesh of k-points may change the gradient by up to a quarter, or by 0.04 × 10²¹ V/m² where it is small."], "caution": "Some of these results are doubtful; see the notes after them.", "values": {"sites": {"La": {"Vzz_1e21_V_per_m2": 6.7, "asymmetry": 0.93, "Vzz_axis": "at 87° to its shortest bond (to Zn)", "isotope": "139La", "quadrupole_coupling_size_MHz": 33.4, "highest_NQR_line_MHz": 6.49}, "Pd": {"Vzz_1e21_V_per_m2": -0.99, "asymmetry": 0.64, "isotope": "105Pd", "quadrupole_coupling_size_MHz": 15.7, "highest_NQR_line_MHz": 4.42}, "Zn1": {"Vzz_1e21_V_per_m2": -4.62, "asymmetry": 0.63, "isotope": "67Zn", "quadrupole_coupling_size_MHz": 13.6, "highest_NQR_line_MHz": 3.83}, "Zn2": {"Vzz_1e21_V_per_m2": -1.48, "asymmetry": 0.7, "isotope": "67Zn", "quadrupole_coupling_size_MHz": 4.36, "highest_NQR_line_MHz": 1.21}, "Zn3": {"Vzz_1e21_V_per_m2": -2.4, "asymmetry": 0.97, "isotope": "67Zn", "quadrupole_coupling_size_MHz": 7.09, "highest_NQR_line_MHz": 1.89}, "Zn4": {"Vzz_1e21_V_per_m2": 3.17, "asymmetry": 0.83, "isotope": "67Zn", "quadrupole_coupling_size_MHz": 9.35, "highest_NQR_line_MHz": 2.54}}}, "structure": {"cell": {"a": 5.061, "b": 12.791, "c": 6.84, "beta": 111.58}, "sites": [["La", "2a", 0, 0, 0], ["Pd", "2c", 0, 0, 0.5], ["Zn", "2d", 0, 0.5, 0.5], ["Zn", "4e", 0.25, 0.25, 0], ["Zn", "8j", 0.1118, 0.386, 0.2272], ["Zn", "8j", 0.1691, 0.1774, 0.3581]], "relaxed_in": "r²SCAN", "starting_structure": "a calculated one from the Alexandria database"}, "ground_state": {"method": "r²SCAN", "program": "our DFT code", "energy_above_hull_meV_per_atom": 41, "magnetic_order": "none"}, "notes_on_the_results": {"notes": ["Where the asymmetry is near 1, Vzz's sign and axis say little."]}, "run_times": {"this_property": ["Our DFT code, r²SCAN single point with electric field gradients, 2 runs (13 atoms): 19 s (450 k-points) and 32 s (900 k-points) on 16 vCPUs (AMD EPYC)."]}}